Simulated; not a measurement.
{"formula": "Fe2TiO4", "space_group": "Imma", "property": "relaxed structure and ground state", "method": {"name": "vdW-DF3-opt2", "program": "VASP 6.6.1", "in_general": "The crystal is relaxed with density functional theory in VASP, a plane-wave PAW code, using vdW-DF3-opt2, a nonlocal van der Waals functional, with spin. DFT starts from a learned potential's guess (PET-MAD or PET-OMat) where that lies near the starting structure, and from the starting structure too where the guess goes far. A few collinear magnetic orders are tried wherever a moment survives, and the relaxation keeps the starting symmetry unless such an order lowers it. All this is at 0 K, for perfectly ordered crystals, without zero-point energy, spin–orbit coupling or a Hubbard U. VASP gives the energies, forces and stresses, and our own optimiser moves the atoms and the cell, with the stress corrected for the finite cutoff.", "caveats": ["This functional's exchange is a GGA's, which makes a magnetic insulator's gap far too narrow, or closes it. In our test rev-vdW-DF2 gave NiCl₂ 1.0 eV, where HSE06 gave 4.2.", "The ground state's runs didn't search the filling of the open d or f shell, so a state of lower energy, perhaps with a gap, may have been missed.", "The real crystal is a cubic inverse spinel, with Ti and Fe mixed on the octahedral sites. This is an ordered model of it, in Imma, whose a and b axes lie at 45° to the cube's."]}, "notes": ["This functional's exchange is a GGA's, which makes a magnetic insulator's gap far too narrow, or closes it. In our test rev-vdW-DF2 gave NiCl₂ 1.0 eV, where HSE06 gave 4.2."], "values": {"volume_Å3_per_atom": 10.53, "density_g_per_cm3": 5.03, "formation_energy_eV_per_atom": -2.006, "band_gap_eV": 0.0, "magnetic_order": "ferrimagnetic", "net_spin_moment_μB_per_formula_unit": 0.21, "largest_atomic_spin_moment_μB": 3.11}, "structure": {"cell": {"a": 5.808, "b": 5.987, "c": 8.482}, "sites": [["Fe", "4c", 0.25, 0.25, 0.25], ["Fe", "4e", 0, 0.25, 0.636], ["Ti", "4a", 0, 0, 0], ["O", "8h", 0, 0.0087, 0.2352], ["O", "8i", 0.2333, 0.25, 0.0034]], "relaxed_in": "vdW-DF3-opt2", "starting_structure": "a guess, made by putting its elements into the structure of NiFe2O4 from the Materials Project", "before_relaxation": {"space_group": "Imma", "cell": {"a": 6.054, "b": 6.057, "c": 8.507}, "sites": [["Fe", "4c", 0.25, 0.25, 0.25], ["Fe", "4e", 0, 0.25, 0.6225], ["Ti", "4a", 0, 0, 0], ["O", "8h", 0, 0.0135, 0.2477], ["O", "8i", 0.2404, 0.25, 0.0084]]}}, "notes_on_the_results": {"notes": ["Relaxed Fe₂TiO₄: space group Imma, 14 atoms in the primitive cell, 10.53 Å³ per atom, 5.03 g/cm³", "Neighbours: Fe1 has 6 O (4 at 2.05 and 2 at 2.09 Å) [FeO₆ octahedron, angles 85 to 95°]. Fe2 has 4 O (2 at 1.90 and 2 at 1.95 Å) [FeO₄ tetrahedron]. Ti has 6 O (2 at 2.00 and 4 at 2.02 Å) [TiO₆ octahedron, angles 84 to 96°]. O1 has 3 Fe (1 at 1.90 and 2 at 2.05 Å) and 1 Ti at 2.00 Å. O2 has 2 Fe at 1.95 and 2.09 Å and 2 Ti at 2.02 Å. The shortest Fe–Fe distance is 2.90 Å, Fe–Ti 2.97 Å and Ti–Ti 2.99 Å.", "DFT ends in this structure both from the starting structure and from a learned potential's guess.", "Formation energy: −2.006 eV per atom, from ferromagnetic bcc Fe (space group Im-3m), ω-Ti (space group P6/mmm; vdW-DF3-opt2 puts this form 12 meV per atom lower than hcp Ti) and O₂ molecules.", "Magnetism: ferrimagnetic, with a net moment of 0.21 μB per formula unit (μ₀M = 0.033 T). Spins are parallel out to 2.90 Å, and opposed in all of the Fe1–Fe2 pairs at 3.46 Å and in none of the Fe2–Fe2 pairs at 3.49 Å. The moments within atomic spheres, whose radii are about 0.4 of each atom's shortest bond and so grow with it, are Fe1 −3.11, Fe2 3.08, Ti −0.03 μB.", "This is the lowest state found from 13 collinear starts. On the structure relaxed from parallel spins, rougher runs with fewer k-points give the states these energies in meV per Fe, by the share of pairs that are opposed: this order (none of Fe1–Fe1 at 2.96 Å, all of Fe1–Fe2 at 3.48 Å and all at 3.56 Å), −71; none of Fe1–Fe1 at 2.96 Å, all of Fe1–Fe2 at 3.48 Å and none at 3.56 Å, −55; none of Fe1–Fe1 at 2.96 Å, half of Fe1–Fe2 at 3.48 Å and half at 3.56 Å, −37; all of Fe1–Fe1 at 2.96 Å, half of Fe1–Fe2 at 3.48 Å and half at 3.56 Å, −19.5; parallel, 0. With each relaxed and with the full k-points, this state lies 96 meV per Fe below parallel spins. The list leaves out further states, from −35 up.", "Band gap (vdW-DF3-opt2): none, so it is a metal. The density of states at the Fermi level, averaged over about 0.1 eV, is 0.91 per eV per atom. Its spin polarisation is 10%, in favour of the minority spin."]}, "run_times": {"this_calculation": ["The learned potential PET-OMat, first guess at the structure, which DFT may not use (14 atoms): 14 s on 4 vCPUs (AMD EPYC).", "VASP, vdW-DF3-opt2 single point, 29 runs (14 atoms): from 65 s (5×5×5 k-mesh, light settings) to 11 min (300 k-points, spin-polarised) on 16 vCPUs, summing to 1.8 h.", "VASP, vdW-DF3-opt2 single point, 23 runs (spin-polarised, light settings): from 3.7 min (28 atoms, 54 k-points) to 6.1 h (56 atoms, 32 k-points) on 32 vCPUs, summing to 13 h.", "The learned potential PET-OMat, finite-difference Hessian to precondition DFT's relaxation, 16 runs: from 9 s (14 atoms) to 20 s (28 atoms) on 4 vCPUs (AMD EPYC), summing to 3.5 min.", "VASP, vdW-DF3-opt2 relaxation, 9 runs (14 atoms, spin-polarised): from 8.0 min (5×5×5 k-mesh, 3 steps) to 45 min (5×5×5 k-mesh, 6 steps) on 16 vCPUs, summing to 3.7 h.", "VASP, vdW-DF3-opt2 relaxation, 7 runs (28 atoms, spin-polarised): from 31 min (75 k-points, 3 steps) to 2.8 h (75 k-points, 12 steps) on 32 vCPUs, summing to 9.2 h.", "VASP, vdW-DF3-opt2 single point with band energies (14 atoms, 300 k-points, bands at 153 k-points, spin-polarised): 18 min on 16 vCPUs (AMD EPYC).", "Together these used 793 vCPU-hours."]}}